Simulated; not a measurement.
{"formula": "Ti2Ag", "space_group": "I4/mmm", "property": "relaxed structure and ground state", "method": {"name": "PBE", "program": "VASP 6.6.1", "in_general": "The crystal is relaxed with density functional theory in VASP, a plane-wave PAW code, using PBE, a GGA functional, with spin. DFT starts from a learned potential's guess (PET-MAD or PET-OMat) where that lies near the starting structure, and from the starting structure too where the guess goes far. A few collinear magnetic orders are tried wherever a moment survives, and the relaxation keeps the starting symmetry unless such an order lowers it. All this is at 0 K, for perfectly ordered crystals, without zero-point energy, spin–orbit coupling, a Hubbard U or long-range dispersion forces. VASP gives the energies, forces and stresses, and our own optimiser moves the atoms and the cell, with the stress corrected for the finite cutoff."}, "structure": {"cell": {"a": 2.935, "c": 12.091}, "sites": [["Ti", "4e", 0, 0, 0.3275], ["Ag", "2a", 0, 0, 0]], "relaxed_in": "PBE", "starting_structure": "a calculated one from the Materials Project", "before_relaxation": {"space_group": "I4/mmm", "cell": {"a": 2.945, "c": 11.824}, "sites": [["Ti", "4e", 0, 0, 0.3285], ["Ag", "2a", 0, 0, 0]]}}, "values": {"volume_Å3_per_atom": 17.36, "density_g_per_cm3": 6.49, "formation_energy_eV_per_atom": -0.067, "band_gap_eV": 0.0, "magnetic_order": "none"}, "notes_on_the_results": {"notes": ["Relaxed Ti₂Ag: space group I4/mmm, 3 atoms in the primitive cell, 17.36 Å³ per atom, 6.49 g/cm³", "Neighbours: Ti has 8 Ti (4 at 2.80 and 4 at 2.94 Å) and 4 Ag at 2.94 Å [cuboctahedron]. Ag has 4 Ag at 2.94 Å and 8 Ti at 2.94 Å [cuboctahedron].", "Formation energy: −0.067 eV per atom, from hcp Ti (space group P6_3/mmc) and fcc Ag (space group Fm-3m).", "Magnetism: no moments. No lower state came from starting with parallel spins.", "Band gap (PBE): none, so it is a metal. The density of states at the Fermi level, averaged over about 0.1 eV, is 0.72 per eV per atom."]}, "run_times": {"this_calculation": ["VASP, PBE single point, 3 runs (3 atoms, light settings): from 16 s (100 k-points, spin-polarised) to 27 s (512 k-points, spin-polarised) on 16 vCPUs (AMD EPYC), summing to 61 s.", "The learned potential PET-OMat, finite-difference Hessian to precondition DFT's relaxation, 2 runs (3 atoms): 13 to 17 s each on 4 vCPUs (Intel Xeon).", "VASP, PBE relaxation, 2 runs (3 atoms): 18 s (400 k-points, 2 steps) and 94 s (1,944 k-points, 3 steps) on 16 vCPUs.", "VASP, PBE single point with band energies (3 atoms, 800 k-points, bands at 184 k-points): 31 s on 16 vCPUs (Intel Xeon).", "Together these used 56 vCPU-minutes."]}}